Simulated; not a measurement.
{"formula": "LiCuThS3", "space_group": "Cmcm", "property": "Bader charges", "method": {"name": "r²SCAN, with Bader's analysis of the density", "program": "our DFT code", "known_error": "In our tests on over 100 crystals, our DFT code's and VASP's mean charges of an element differed by 0.01 e in the median, and by about 0.3 e at most, in perchlorates, where our DFT code's match a calculation with all the electrons."}, "notes": ["A Bader charge is not an oxidation state: in a salt it's usually smaller, and in an alloy it also counts how the atoms share the space.", "Our own script averages the atoms' charges, and gives any maximum of the density on a bond between two like atoms of a non-metal or metalloid to those atoms.", "The values leave out spin–orbit coupling.", "The remaining notes are on the crystal's structure and ground state.", "r²SCAN puts Cu's and Ag's filled d levels too high, so such a compound's gap is typically 0.6 to 1.1 eV too narrow, and can close."], "structure": {"cell": {"a": 3.968, "b": 12.157, "c": 10.624}, "sites": [["Li", "4c", 0, 0.2475, 0.25], ["Cu", "4c", 0, 0.5227, 0.25], ["Th", "4a", 0, 0, 0], ["S", "4c", 0, 0.9132, 0.25], ["S", "8f", 0, 0.3587, 0.5826]], "relaxed_in": "r²SCAN", "starting_structure": "a calculated one from the Open Quantum Materials Database"}, "values": {"mean_charges_e": {"Li": 0.93, "Cu": 0.39, "Th": 2.31, "S": -1.21}, "mean_basin_volumes_Å3": {"Li": 4.6, "Cu": 13.4, "Th": 20.4, "S": 29.9}}, "ground_state": {"method": "r²SCAN", "program": "our DFT code", "energy_above_hull_meV_per_atom": 70, "magnetic_order": "none"}, "run_times": {"this_property": ["Our DFT code, r²SCAN single point with Bader charges (12 atoms, 180 k-points): 26 s on 4 vCPUs (Intel Xeon)."]}}